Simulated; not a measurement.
{"formula": "Sc6Cu2O", "space_group": "P2_1/c", "property": "orbital make-up of the electronic states", "method": {"name": "r²SCAN, with Löwdin's projections of the states", "program": "our DFT code", "known_error": "In our tests on 61 crystals, our DFT code and VASP agreed within 0.05 eV on a centre and 1 point on a share nine times in ten, but another choice of orbitals often changes a share by 10 to 60% of itself, and typically moves a centre by 0.1 eV, or by 0.3 for an early metal's d and 0.7 for a metal's p."}, "notes": ["Our DFT code projects the states on free atoms' orbitals, made orthogonal by Löwdin's method, and our own script averages over energy, so counts and shares are approximate.", "A shell's centre is the mean energy of the middle 80% of its filled states, over all its element's atoms, and its marks are the means around their 10% and 90% points. Its count includes its share of the bonds, so a formally empty shell has one too.", "What a shell has below the lowest energy that is counted, as in the 2s bands of N, O and F, is left out, so its count can be short.", "Energies are from the Fermi level, and states are counted down to −12 eV. A shell may have gaps between its marks, so its centre is a mean and needn't be a level. Weight in a distant band can pull a mark far out, and the centre too.", "Densities of states are of both spins, and are converged to about 5%, except beside narrow peaks and in dips. Those at the Fermi level are averaged over about 0.1 eV, so beside a steep edge they take in its tail.", "The rest of the states lies in shells that aren't named, such as most elements' outer s, or in no orbital, as between the atoms. Most metals' empty p shells aren't projected on, so their neighbours' counts and shares take in part of that weight.", "The d shell of Sc is wide enough to take in part of the neighbours' states, so its weight in the filled states and at the Fermi level can be too high.", "The remaining notes are on the crystal's structure and ground state.", "r²SCAN binds monovalent Cu in oxides too weakly against divalent Cu and the metal, by about 0.1 eV for each Cu atom in our test against measurement. So it makes Cu₂O unstable against CuO and Cu, though the real one is stable.", "r²SCAN puts Cu's and Ag's filled d levels too high, so such a compound's gap is typically 0.6 to 1.1 eV too narrow, and can close."], "values": {"filled_shells": {"Sc 3d": {"electrons_per_atom": 1.9, "centre_eV": -1.49, "lower_mark_eV": -4.8, "upper_mark_eV": -0.4}, "Cu 3d": {"electrons_per_atom": 9.6, "centre_eV": -3.58, "lower_mark_eV": -3.7, "upper_mark_eV": -3.4}, "O 2p": {"electrons_per_atom": 5.0, "centre_eV": -6.84, "lower_mark_eV": -7.0, "upper_mark_eV": -5.9}}, "states_at_the_fermi_level_per_eV_per_atom": 0.13, "mean_states_per_eV_per_atom_in_ranges_from_the_fermi_level": {"−1.5 to 0 eV": 0.71, "−0.3 to 0 eV": 0.26, "0 to 0.3 eV": 0.5, "0 to 1.5 eV": 1.07}, "shares_at_the_fermi_level_percent": {"Sc 3d": 82, "Cu 3d": 4, "O 2p": 1, "the rest": 13}, "states_at_the_fermi_level_per_eV_per_atom_of_its_element": {"Sc 3d": 0.16, "Cu 3d": 0.024, "O 2p": 0.011}}, "structure": {"cell": {"a": 6.027, "b": 6.212, "c": 10.577, "beta": 124.21}, "sites": [["Sc", "4e", 0.1384, 0.0175, 0.2461], ["Sc", "4e", 0.2701, 0.7194, 0.0552], ["Sc", "4e", 0.3363, 0.2174, 0.0548], ["Cu", "4e", 0.2745, 0.0421, 0.7518], ["O", "2a", 0, 0, 0]], "relaxed_in": "r²SCAN", "starting_structure": "a calculated one from the Alexandria database"}, "ground_state": {"method": "r²SCAN", "program": "our DFT code", "energy_above_hull_meV_per_atom": 20, "magnetic_order": "none"}, "notes_on_the_results": {"notes": ["Within 1.5 eV of the Fermi level the density of states, per eV and atom and averaged over about 0.1 eV, is highest (1.52) at +0.80 eV. Within 1.5 eV of the Fermi level it is lowest (0.12) at −0.05 eV."]}, "run_times": {"this_property": ["Our DFT code, r²SCAN single point with density of states (18 atoms, 144 k-points, 968-point k-mesh for the density of states): 80 s on 16 vCPUs (AMD EPYC)."]}}